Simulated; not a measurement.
{"formula": "CuV3(PO4)6", "space_group": "R3", "property": "band gap and magnetic moments under pressure", "method": {"name": "r²SCAN, from cells of slightly less and more volume with the shape and atoms relaxed, at 0 K", "program": "dft", "known_error": "In our tests of r²SCAN on nine mostly stiff crystals without moments, the gap's dE/d ln V was on average 1.0 eV from the measured one and its dE/dP 7 meV per GPa, though a soft crystal's error per GPa can be many times that, and those tests say nothing of a magnet's slopes."}, "notes": ["The remaining notes are on the crystal's structure and ground state.", "r²SCAN can choose the wrong magnetic order, or give one to a crystal that really has none."], "caution": "The crystal's structure or ground state is in some doubt; see the notes after the results.", "structure": {"cell": {"a": 8.246, "c": 21.459}, "sites": [["Cu", "3a", 0, 0, 0.0019], ["V", "3a", 0, 0, 0.2203], ["V", "3a", 0, 0, 0.4972], ["V", "3a", 0, 0, 0.7148], ["P", "9b", 0.0046, 0.2812, 0.1063], ["P", "9b", 0.0014, 0.7203, 0.6083], ["O", "9b", -0.0107, 0.8127, 0.5477], ["O", "9b", 0.0686, 0.2131, 0.7608], ["O", "9b", -0.0048, 0.8175, 0.2684], ["O", "9b", 0.0812, 0.2224, 0.0527], ["O", "9b", 0.1428, 0.4922, 0.116], ["O", "9b", 0.1924, 0.7333, 0.3296], ["O", "9b", 0.1556, 0.4758, 0.834], ["O", "9b", 0.1952, 0.7503, 0.6149]], "relaxed_in": "r²SCAN", "starting_structure": "a calculated one from the Materials Project"}, "values": {"gap_slope_with_pressure_meV_per_GPa": 25.0, "gap_slope_with_log_volume_eV": -1.63, "least_direct_gap_slope_with_log_volume_eV": -1.58, "log_moment_slope_with_log_volume": 0.12, "hydrostatic_bulk_modulus_GPa": 65.0}, "ground_state": {"method": "r²SCAN", "program": "dft", "energy_above_hull_meV_per_atom": 41, "band_gap_eV": 1.34, "magnetic_order": "antiferromagnetic"}, "notes_on_the_results": {"notes": ["With 2% less and more volume (steps of 0.02 in ln V), and the shape and atoms relaxed, in the same magnetic order, the pressure changes by +1.34 and −1.26 GPa, which is a bulk modulus of 65.0 GPa. Each 1% of volume changes a by 0.31% and c by 0.39%.", "The r²SCAN gap changes by +30 meV when squeezed and by −35 meV when stretched, so dE/d ln V is −1.63 eV and dE/dP is 25.0 meV per GPa.", "The least direct gap changes by +30 meV when squeezed and by −33 meV when stretched, so its dE/d ln V is −1.58 eV and its dE/dP is 24.3 meV per GPa.", "The integral of the spin density's size, which is 0.06 μB per atom, changes by −0.24% when squeezed and by +0.26% when stretched, so d ln m/d ln V is 0.12.", "The remaining notes are on the crystal's structure and ground state.", "Without a U, the gap in r²SCAN of a compound with moments on an open d shell can be several times too narrow."]}, "run_times": {"this_property": ["r²SCAN relaxation in a fixed cell, 5 runs (68 atoms, 49 k-points, spin-polarised): from 86 s (2 steps) to 3.6 min (8 steps) on 16 vCPUs (AMD EPYC), summing to 13 min.", "r²SCAN single point with band energies, 3 runs (68 atoms, 49 k-points, spin-polarised): from 47 s (bands at 10 k-points) to 68 s (bands at 9 k-points) on 16 vCPUs (AMD EPYC), summing to 2.9 min.", "Together these used 4.3 vCPU-hours."]}}